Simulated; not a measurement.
{"formula": "Y4IrSeS2", "space_group": "P2/m", "property": "relaxed structure and formation energy", "method": {"name": "r²SCAN", "program": "dft", "known_error": "On compounds other than oxides and halides in our tests, it missed measured formation enthalpies by 0.06 eV per atom and volumes by 1.6% on average. Its competing phases and elements may have used any of our builds. Put on one zero, their energies agreed within 0.13 meV per atom in nine of ten, but about one magnetic run in fifty ended in another state."}, "notes": ["A learned potential took the relaxation's first steps, and DFT finished it. No distortion of lower symmetry was looked for, except any that an order of spins or orbitals brings, so the crystal may be unstable against one.", "The values with spin–orbit coupling rest on a further run, with no atom moved. All the others leave it out.", "The hull is built from a list of measured and predicted phases of these elements, in the same method. Most of those were relaxed by a learned potential and then loosely by DFT, which in a few left the potential's cell as it was.", "In our tests the cohesive energies of 22 transition metals missed by 0.4 eV per atom on average, and a compound carries its elements' errors in proportion.", "The states at the Fermi level are averaged over about 0.1 eV.", "A label such as Y1 counts that element's sites, in the structure's order.", "The formation energy is relative to hcp Y (ferromagnetic in r²SCAN, unlike the real metal; the moments lower that metal by about 40 meV per Y atom), fcc Ir, trigonal Se and orthorhombic S₈.", "Our list of phases has no other structure of this formula, so none was compared."], "values": {"formation_energy_eV_per_atom": -1.838, "energy_above_hull_meV_per_atom": 45, "cohesive_energy_eV_per_atom": 5.84, "band_gap_eV": 0.0, "states_at_fermi_level_per_eV_per_atom": 0.66, "unenhanced_sommerfeld_coefficient_mJ_per_K2_per_mol_of_atoms": 1.56, "density_g_per_cm3": 6.24, "volume_Å3_per_atom": 22.99, "magnetic_order": "none", "formation_energy_with_spin_orbit_eV_per_atom": -1.835, "band_gap_with_spin_orbit_eV": 0.0, "states_at_fermi_level_with_spin_orbit_per_eV_per_atom": 0.57, "dimensions_of_bonding": 3, "is_polar": false, "nearest_neighbours_Å": {"Y–Ir": 2.76, "Y–S": 2.79, "Y–Se": 2.89}, "neighbours": {"Y1": "1 Ir at 2.77 Å, 3 S (2 at 2.79 and 1 at 2.94 Å) and 2 Se at 2.89 Å", "Y2": "2 Ir at 2.76 Å, 3 S (1 at 2.81 and 2 at 2.92 Å) and 1 Se at 2.90 Å", "Ir": "6 Y (4 at 2.76 and 2 at 2.77 Å) [octahedron]", "Se": "6 Y (4 at 2.89 and 2 at 2.90 Å)", "S1": "6 Y (4 at 2.79 and 2 at 2.81 Å)", "S2": "6 Y (4 at 2.92 and 2 at 2.94 Å)"}, "shortest_distances_of_other_pairs_Å": {"Y–Y": 3.84, "Ir–Ir": 3.96}, "lowest_mixture_of_other_formulas": [{"formula": "Y6IrS5", "space_group": "C2/m", "share_of_atoms": 0.6, "formation_energy_eV_per_atom": -2.048, "structure_is_from": "Alexandria"}, {"formula": "Y6IrSe5", "space_group": "C2/m", "share_of_atoms": 0.3, "formation_energy_eV_per_atom": -1.891, "structure_is_from": "Alexandria"}, {"formula": "Y4Ir3", "space_group": "R-3m", "share_of_atoms": 0.07, "formation_energy_eV_per_atom": -0.859, "structure_is_from": "Alexandria"}, {"formula": "YIr2", "space_group": "Fd-3m", "share_of_atoms": 0.03, "formation_energy_eV_per_atom": -0.872, "structure_is_from": "the Materials Project"}], "energy_above_that_mixture_meV_per_atom": 45}, "structure": {"cell": {"a": 6.998, "b": 3.955, "c": 7.026, "beta": 108.98}, "sites": [["Y", "2m", 0.2514, 0, 0.7667], ["Y", "2n", 0.24, 0.5, 0.2321], ["Ir", "1a", 0, 0, 0], ["Se", "1f", 0, 0.5, 0.5], ["S", "1e", 0.5, 0.5, 0], ["S", "1g", 0.5, 0, 0.5]], "relaxed_in": "r²SCAN", "before_relaxation": {"source": "a calculated one from the Alexandria database", "space_group": "P2/m", "cell": {"a": 7.018, "b": 3.963, "c": 7.035, "beta": 108.77}, "sites": [["Y", "2m", 0.254, 0, 0.766], ["Y", "2n", 0.2436, 0.5, 0.2348], ["Ir", "1a", 0, 0, 0], ["Se", "1f", 0, 0.5, 0.5], ["S", "1e", 0.5, 0.5, 0], ["S", "1g", 0.5, 0, 0.5]]}}, "notes_on_the_results": {"notes": ["Through its 2 Se and 3 S, Y1 shares edges with 8 Y, and corners with 9 Y (Y–S/Se–Y 86 to 180°). Through its 1 Se and 3 S, Y2 shares edges with 5 Y, and corners with 10 Y (Y–S/Se–Y 85 to 180°). That count leaves out Ir.", "Weak moments appear on a coarse mesh of k-points, but not on the finest."]}, "run_times": {"relaxation_and_ground_state": ["The learned potential PET-MAD, first guess at the structure, which DFT may not use (8 atoms): 10 s on 4 vCPUs (Intel Xeon).", "r²SCAN single point, 7 runs (8 atoms): from 10 s (168 k-points, light settings) to 26 s (168 k-points, spin-polarised, light settings) on 4 vCPUs (AMD EPYC), summing to 2.2 min.", "r²SCAN single point, 4 runs (spin-polarised): from 10 s (8 atoms, 200 k-points, light settings) to 24 s (8 atoms, 480 k-points) on 16 vCPUs (AMD EPYC), summing to 60 s.", "r²SCAN relaxation (8 atoms, 240 k-points, spin-polarised, 6 steps): 16 s on 16 vCPUs (AMD EPYC).", "r²SCAN single point with band energies (8 atoms, 240 k-points, bands at 324 k-points): 13 s on 16 vCPUs (AMD EPYC).", "r²SCAN single point with density of states (8 atoms, 96 k-points, 768-point k-mesh for the density of states): 12 s on 16 vCPUs (Intel Xeon).", "r²SCAN+SOC single point with density of states (8 atoms, 96 k-points, 768-point k-mesh for the density of states): 32 s on 16 vCPUs (AMD EPYC).", "Together these used 45 vCPU-minutes."]}}